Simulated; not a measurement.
{"formula": "La2Pd3AlGe4", "space_group": "P-4m2", "property": "optical response and colour of a metal", "method": {"name": "r²SCAN", "program": "dft", "known_error": "In our tests on 21 metals, its reflectance near 633 nm missed the measured one by 4 percentage points in the median, but by 19 to 28 in copper, TiN and AuAl₂, and in an earlier test by 38 in VN."}, "notes": ["The spectrum is that of independent particles, without local fields or spin–orbit coupling. The free electrons' damping isn't calculated, but taken as 0.1 eV. The transitions between bands are smeared by 0.1 eV, and their lifetimes, which would smooth peaks and dips, are left out.", "A reflectance is a flat surface's at normal incidence, and the colour is that of its mirror reflection in daylight. They and ε are means over polarisations. The film is free-standing and has that mean ε, and the sunlight is AM1.5G. The sphere is far smaller than the wavelength, and a value for a range is a mean over photon energy. The dip is the lowest clear local minimum from 390 to 750 nm, and its place is only rough.", "r²SCAN misplaces the f levels of La, so the transitions from or to them are unreliable.", "The lowest plasmon is taken as the first energy at which ε₁ rises through zero with an ε₂ under 2, or under 5 if that zero is sharp. The strongest peak of energy loss can lie far higher. Over 8 eV ε₁ often grazes zero, so the plasmon can be many eV wide, and another zero could have counted. Its energy hasn't been tested against measurement."], "values": {"unscreened_plasma_energy_of_free_electrons_eV": 4.36, "least_unscreened_plasma_energy_over_polarisations_eV": 2.59, "polarisation_of_plasmon_and_onset": "across c", "lowest_plasmon_eV": 13.7, "interband_onset_eV": null, "reflectance_percent": {"450 nm": 48, "550 nm": 49, "633 nm": 46, "650 nm": 46}, "permittivity_at_633_nm": {"ε1": 3.5, "ε2": 15}, "dip_in_reflectance": {"wavelength_nm": 630, "reflectance_percent": 46}, "interband_ε2": {"0.5 eV": 64, "0.75 eV": 30, "1 eV": 21, "1.25 eV": 18, "1.5 eV": 16, "2 eV": 15, "3 eV": 14, "5 eV": 8.1}, "colour_CIELAB": {"L*": 75, "a*": -4, "b*": 0, "C*": 4}, "sunlight_absorbed_by_an_opaque_piece_percent": 45, "daylight_through_a_10_nm_film_percent": 26, "width_of_hyperbolic_range_eV": 0.0, "absorption_of_a_small_sphere_in_water_um2_per_um3": {"400 to 700 nm": 15, "700 to 1350 nm": 7.5}, "mean_interband_ε2_from_800_to_2500_nm": 25}, "structure": {"cell": {"a": 4.287, "c": 10.673}, "sites": [["La", "2g", 0, 0.5, 0.2578], ["Pd", "1a", 0, 0, 0], ["Pd", "2g", 0, 0.5, 0.6261], ["Al", "1b", 0.5, 0.5, 0], ["Ge", "1c", 0.5, 0.5, 0.5], ["Ge", "1d", 0, 0, 0.5], ["Ge", "2g", 0, 0.5, 0.8598]], "relaxed_in": "r²SCAN", "starting_structure": "a calculated one from the Alexandria database"}, "ground_state": {"method": "r²SCAN", "program": "dft", "energy_above_hull_meV_per_atom": 50, "magnetic_order": "none"}, "notes_on_the_results": {"notes": ["The free electrons' plasma energy is 4.36 eV (5.0 across c and 2.6 along c). The plasmon is given for light polarised across c, where the crystal conducts best. That polarisation's ε₁ first rises through zero at 1.73 eV, but with an ε₂ of 15 that is too damped to count as a plasmon. The lowest zero that is sharp, or has little loss, is the plasmon at 13.70 eV.", "For light polarised across c, the ε₂ of the transitions between bands is already over 1 at 0.3 eV, the lowest energy that is looked at, so no onset is given. A clear window, in which it stays under 1 just above the plasmon, is looked for only where the plasmon lies under 5 eV.", "At 633 nm, depending on the polarisation, it reflects 45% across c and 47% along c, a contrast of 2 points.", "The absorption of a small sphere of it in water has no strong, clear peak between 0.5 and 5 eV, but rises to 57 μm² per μm³ by 5 eV. The sphere's plasmon needs ε₁ near −3.5 and a small ε₂.", "From 2.36 eV to 3.21 eV, ε₁ is negative for one polarisation and positive for another, and that is the widest of several such stretches. But to count as hyperbolic it has to be larger in size than ε₂ in both, and no such range is 0.05 eV wide. Within that stretch it comes nearest at 2.92 eV, where ε is −2.2 + 13i across c and 4.4 + 15i along c."]}, "run_times": {"this_property": ["r²SCAN single point with independent-particle optics (10 atoms, 294 k-points, 147-point k-mesh for the optics, 165 bands, k·p interpolation between the k-points): 2.0 min on 4 vCPUs (AMD EPYC)."]}}